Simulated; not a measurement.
{"formula": "Mg8CuAg2", "space_group": "C2/m", "property": "plasma frequency and Fermi velocity", "method": {"name": "r²SCAN", "program": "The DFT code and BoltzTraP2 26.3.1", "known_error": "In our tests on 28 metals, its plasma frequencies missed the measured ones by 13% in the median and were mostly too high, most of all in the magnets Fe and FeSn, at 1.7 and 2.6 times the measured."}, "notes": ["BoltzTraP2 interpolated the bands from 5615 irreducible k-points. The sums over the Fermi surface are at 300 K, without spin–orbit coupling. The plasma frequency is Drude's, unscreened. All electrons are taken to have one mean free path λ, which isn't calculated. Correlations that make electrons heavier are left out."], "structure": {"cell": {"a": 15.273, "b": 4.687, "c": 6.576, "beta": 113.33}, "sites": [["Mg", "4i", 0.107, 0, 0.4273], ["Mg", "4i", 0.1593, 0, 0.9251], ["Mg", "4i", 0.3145, 0, 0.752], ["Mg", "4i", 0.482, 0, 0.2275], ["Cu", "2a", 0, 0, 0], ["Ag", "4i", 0.3189, 0, 0.3262]], "relaxed_in": "r²SCAN", "starting_structure": "a calculated one from the Alexandria database"}, "values": {"plasma_frequency_eV": 6.26, "rms_fermi_velocity_1e5_m_per_s": 10.0, "resistivity_times_mean_free_path_1e-16_ohm_m2": 13.2, "lowest_plasma_frequency_eV": 5.41, "highest_plasma_frequency_eV": 6.79, "resistivity_times_mean_free_path_along_best_axis_1e-16_ohm_m2": 11.5, "resistivity_times_mean_free_path_along_worst_axis_1e-16_ohm_m2": 16.9}, "ground_state": {"method": "r²SCAN", "program": "dft", "energy_above_hull_meV_per_atom": 42, "magnetic_order": "none"}, "notes_on_the_results": {"notes": ["The plasma frequency is 6.79 eV along c, 6.49 along b and 5.41 normal to the bc plane, with a root mean square of 6.26. On their own k-mesh, these sums have 0.29 states per eV and atom at the Fermi level.", "The resistivity times λ is 11.5 × 10⁻¹⁶ Ω m² at 4° from c, 12.3 along b and 16.9 at 4° from the normal to the bc plane, with a harmonic mean of 13.2."]}, "run_times": {"this_property": ["r²SCAN single point with band energies, 13 runs (11 atoms, 243 k-points): from 12 s (bands at 102 k-points) to 36 s (bands at 1,404 k-points) on 16 vCPUs (AMD EPYC), summing to 5.3 min.", "BoltzTraP2, band interpolation and Boltzmann transport, 4 runs (11 atoms): from 11 s (7 bands, 102 irreducible k-points) to 36 s (8 bands, 2,093 irreducible k-points) on 4 vCPUs (AMD EPYC), summing to 81 s.", "BoltzTraP2, band interpolation and Boltzmann transport (11 atoms, 8 bands, 5,615 irreducible k-points): 90 s on 32 vCPUs (AMD EPYC).", "Together these used 2.3 vCPU-hours."]}}